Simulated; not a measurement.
{"formula": "Rb2PbZnF6", "space_group": "Fm-3m", "property": "relaxed structure and formation energy", "method": {"name": "r²SCAN", "program": "dft", "known_error": "On oxides and halides in our tests, it missed measured formation enthalpies by 0.07 eV per atom and volumes by 1% on average. Its competing phases and elements may have used any of our builds. Put on one zero, their energies agreed within 0.13 meV per atom in nine of ten, but about one magnetic run in fifty ended in another state."}, "notes": ["A learned potential took the relaxation's first steps, and DFT finished it. No distortion of lower symmetry was looked for, except any that an order of spins or orbitals brings, so the crystal may be unstable against one.", "The values with spin–orbit coupling rest on a further run, with no atom moved. All the others leave it out. In our tests on four compounds of Pb, formation energies lay 0.12 eV per atom below measured enthalpies on average without the coupling, and 0.03 below with it.", "The hull is built from a list of measured and predicted phases of these elements, in the same method. Most of those were relaxed by a learned potential and then loosely by DFT, which in a few left the potential's cell as it was.", "Without spin–orbit coupling, which lowers free atoms of Tl, Pb, Bi and Po, the cohesive energy is too high.", "The formation energy is relative to bcc Rb, fcc Pb, hcp Zn and F₂ molecules.", "Our list of phases has no other structure of this formula, so none was compared.", "Without spin–orbit coupling, the gap in r²SCAN of a halide of Tl or Pb is typically about 10% too narrow.", "With spin–orbit coupling a gap in r²SCAN is usually too narrow, so it needn't be nearer the real one than the gap without."], "structure": {"cell": {"a": 8.863}, "sites": [["Rb", "8c", 0.25, 0.25, 0.25], ["Pb", "4a", 0, 0, 0], ["Zn", "4b", 0.5, 0.5, 0.5], ["F", "24e", 0.2711, 0, 0]], "relaxed_in": "r²SCAN", "before_relaxation": {"source": "a calculated one from the Alexandria database", "space_group": "Fm-3m", "cell": {"a": 9.01}, "sites": [["Rb", "8c", 0.25, 0.25, 0.25], ["Pb", "4a", 0, 0, 0], ["Zn", "4b", 0.5, 0.5, 0.5], ["F", "24e", 0.2699, 0, 0]]}}, "values": {"formation_energy_eV_per_atom": -2.742, "energy_above_hull_meV_per_atom": 25, "cohesive_energy_eV_per_atom": 3.85, "band_gap_eV": 4.47, "gap_is_direct": false, "least_direct_gap_eV": 5.31, "density_g_per_cm3": 5.32, "volume_Å3_per_atom": 17.4, "magnetic_order": "none", "formation_energy_with_spin_orbit_eV_per_atom": -2.705, "band_gap_with_spin_orbit_eV": 4.07, "least_direct_gap_with_spin_orbit_eV": 4.53, "dimensions_of_bonding": 3, "is_polar": false, "nearest_neighbours_Å": {"Zn–F": 2.03, "Pb–F": 2.4, "Rb–F": 3.14}, "neighbours": {"Rb": "12 F at 3.14 Å [RbF₁₂ cuboctahedron]", "Pb": "6 F at 2.40 Å [PbF₆ octahedron]", "Zn": "6 F at 2.03 Å [ZnF₆ octahedron]", "F": "1 Zn at 2.03 Å, 1 Pb at 2.40 Å (Zn–F–Pb 180°) and 4 Rb at 3.14 Å"}, "shortest_distances_of_other_pairs_Å": {"Rb–Pb": 3.84, "Rb–Zn": 3.84}, "lowest_mixture_of_other_formulas": [{"formula": "Rb2ZnF4", "space_group": "I4/mmm", "share_of_atoms": 0.7, "formation_energy_eV_per_atom": -2.856, "structure_is_from": "the Materials Project"}, {"formula": "PbF2", "space_group": "Fm-3m", "share_of_atoms": 0.3, "formation_energy_eV_per_atom": -2.557, "structure_is_from": "the Materials Project"}], "energy_above_that_mixture_meV_per_atom": 25}, "notes_on_the_results": {"notes": ["Through its 6 F, Pb shares corners with 6 Zn. Through its 6 F, Zn shares corners with 6 Pb. That count leaves out Rb.", "No moments survive from a start with parallel spins.", "The band gap is indirect, from X to L. The least direct gap lies at a point near k = (0.75, 0.43, 0.28). Here k is in the reciprocal axes of the conventional cell."]}, "run_times": {"relaxation_and_ground_state": ["The learned potential PET-MAD, first guess at the structure, which DFT may not use (10 atoms): 11 s on 4 vCPUs (Intel Xeon).", "r²SCAN single point, 3 runs (10 atoms): from 5 s (4×4×4 k-mesh) to 8 s (6×6×6 k-mesh) on 4 vCPUs (Intel Xeon), summing to 21 s.", "r²SCAN relaxation (10 atoms, 4×4×4 k-mesh, 4 steps): 8 s on 4 vCPUs (Intel Xeon).", "r²SCAN single point with band energies, 4 runs (10 atoms, 4×4×4 k-mesh): from 7 s (bands at 15 k-points) to 13 s (bands at 41 k-points) on 4 vCPUs (Intel Xeon), summing to 40 s.", "r²SCAN+SOC single point with band energies (10 atoms, 4×4×4 k-mesh, bands at 10 k-points): 18 s on 4 vCPUs (Intel Xeon).", "r²SCAN+SOC single point with band energies (10 atoms, 4×4×4 k-mesh, with a search for the band edges over many further k-points): 6 s on 16 vCPUs (Intel Xeon).", "Together these used 8.1 vCPU-minutes."]}}